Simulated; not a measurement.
{"formula": "Ti5W", "space_group": "P-62m", "property": "electric field gradients and quadrupole couplings", "method": {"name": "r²SCAN", "program": "dft", "known_error": "In our tests on 74 crystals, none a known magnet or with a U, 83 quadrupole couplings lay typically 10% from the measured ones, but small ones can be far off, and in four salts with nearly degenerate d orbitals Fe's Mössbauer splittings were mostly 1.6 to 3 times too large."}, "notes": ["The gradients are for atoms at rest. Vzz is the tensor's principal value of largest size. A coupling is the size of eQVzz/h, for the isotope's tabulated quadrupole moment Q (Stone, IAEA, INDC(NDS)-0833, 2021). A site's number counts its element's sites in the structure's order.", "Spin–orbit coupling is left out, which can move the gradients at and beside W. In our tests it moved some heavy elements' by next to nothing, and Bi's in Bi₂Se₃ by over half.", "We haven't compared a gradient at W with measurement, so the known error doesn't cover it.", "The gradients are those of the magnetic state, whose order, uneven filling of the orbitals or slight distortion can give a site a gradient or an asymmetry that the structure's symmetry forbids. Where it makes a site's atoms differ, the largest is given. An NQR line leaves out the hyperfine field of that order, which would split it."], "caution": "Some of these results are doubtful; see the notes after them.", "structure": {"cell": {"a": 5.005, "c": 4.694}, "sites": [["Ti", "2c", "1/3", "2/3", 0], ["Ti", "3g", 0.3194, 0, 0.5], ["W", "1a", 0, 0, 0]], "relaxed_in": "r²SCAN", "starting_structure": "a calculated one from the Open Quantum Materials Database"}, "values": {"sites": {"Ti1": {"Vzz_1e21_V_per_m2": 2.94, "asymmetry": 0.0, "Vzz_axis": "along c", "isotope": "49Ti", "quadrupole_coupling_size_MHz": 17.5, "highest_NQR_line_MHz": 3.76}, "Ti2": {"Vzz_1e21_V_per_m2": 1.11, "asymmetry": 0.41, "Vzz_axis": "at right angles to c (towards a neighbouring Ti)", "isotope": "49Ti", "quadrupole_coupling_size_MHz": 6.61, "highest_NQR_line_MHz": 1.39}, "W": {"Vzz_1e21_V_per_m2": 1.75, "asymmetry": 0.0}}}, "ground_state": {"method": "r²SCAN", "program": "dft", "energy_above_hull_meV_per_atom": 148, "magnetic_order": "ferromagnetic"}, "notes_on_the_results": {"notes": ["At W, a coarser mesh of k-points may change the gradient by up to a quarter, or by 0.04 × 10²¹ V/m² where it is small.", "The remaining notes are on the crystal's structure and ground state.", "Another structure of this formula, one from Alexandria in space group Cmmm, lies 73 meV per atom below the crystal.", "DFT often gives a metal weak moments that the real one lacks, so this one's may not be real."]}, "run_times": {"this_property": ["r²SCAN single point with electric field gradients, 2 runs (6 atoms, spin-polarised): 32 s (4,608 k-points) and 58 s (2,366 k-points) on 16 vCPUs."]}}